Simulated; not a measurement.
{"formula": "Ba3(CN2)2", "space_group": "Immm", "property": "band gap", "method": {"name": "HSE06, without phonons or spin–orbit coupling", "program": "dft", "known_error": "In our tests HSE06 closed several narrow gaps, of up to 0.3 eV, and an optical one of 0.75 eV. A zero can also be false where the real crystal has a lower symmetry."}, "notes": ["The calculation keeps the crystal's symmetry, so it could miss a gap that needs orbitals or charges to order, or atoms to pair."], "caution": "The crystal's structure or ground state is in some doubt; see the notes after the results.", "values": {"band_gap_eV": 0.0}, "structure": {"cell": {"a": 4.163, "b": 7.116, "c": 11.616}, "sites": [["Ba", "2a", 0, 0, 0], ["Ba", "4j", 0.5, 0, 0.3018], ["C", "4h", 0, 0.2282, 0.5], ["N", "8l", 0, 0.2455, 0.3932]], "relaxed_in": "r²SCAN", "starting_structure": "a calculated one from the Alexandria database"}, "ground_state": {"method": "r²SCAN", "program": "dft", "energy_above_hull_meV_per_atom": 37, "band_gap_eV": 0.0, "magnetic_order": "none"}, "notes_on_the_results": {"notes": ["The valence and conduction bands overlap, by at least 0.21 eV.", "The remaining notes are on the crystal's structure and ground state.", "The ground state's bands, in r²SCAN, touch or overlap only slightly, and that functional can close a real gap."]}, "run_times": {"this_property": ["HSE06 single point with band energies (9 atoms, 135 k-points, bands at 11 k-points): 17 s on 16 vCPUs (AMD EPYC)."]}}